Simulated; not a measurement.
{"title": "Electromigration barriers: the Ru adatom on Ru2Al3(110)", "crystal": {"formula": "Ru2Al3", "structure": "Os2Al3 type", "space group": "I4/mmm (139)", "r²SCAN conventional cell's edges in Å, and its angles": [3.077, 3.077, 14.286, 90.0, 90.0, 90.0]}, "face": "An ideal cut, bare and relaxed, with no search for a reconstruction or segregation. It has Al and Ru outermost.", "method": "Plane-wave PAW DFT, in a periodic slab of 125 atoms, 8.8 Å thick, with its lowest layers held, about 15 Å of vacuum and a dipole correction, at the perfect crystal's lattice at 0 K, with no spin–orbit coupling or zero-point energy. The learned potential PET-MAD proposed the starting structures, and gives none of the values. Structures and vibrations are r²SCAN's, without spin, with 0.25 eV of Gaussian smearing and k-points about 0.24 Å⁻¹ apart. Energies are single points on an interpolated mesh that is twice as fine, extrapolated from 0.15 eV of smearing to none, each with a search for lower electronic and magnetic states at 0.24 Å⁻¹. PBEsol and RPBE take those structures, scaled to their own volumes of the crystal. The smooth cutoff's middle is 450 eV in r²SCAN and 360 eV in the others. The vibrations of the saddle of hop 3 were run separately, in 6 minutes on an H100, and aren't among its listed runs.", "lab_check": "This method missed its lab check. The main method differed from 11 measured barriers of a metal's own adatom, on faces of Al, Cu, Ir, Rh and W, by 22% on average (9 too high), and gave no value for 1 more. Our limit for passing is 20%. Vacancies, formation energies and compounds' faces are unchecked.", "our_tests": "In r²SCAN, on pure metals, larger slabs moved 47 defects' easiest barriers on average by 5% of their mean size (0.29 eV at most, and 8 by over 10%), their formation energies by 10% (0.22 eV, and 22), and 39 activation energies by 4% (0.28 eV, and 7). Denser k-points moved barriers and activation energies by under 1% on average, and δD's prefactor by up to twofold. Compounds' faces weren't tested so. A search can miss a lower form or route. ", "about": "As this defect travels it carries 1 Ru atom with it. A migration barrier is the highest saddle of the lowest route found on which the defect advances without end, over the lowest form that has the same atoms, which needn't lie on that route. How much it carries depends on its number too, so the activation energy adds its formation energy, with atoms taken from or given to the bulk. That is an effective energy at 300 °C, with the chemical potentials that the bulk's single defects set at the exact composition. δD is its number per area in equilibrium, with its vibrations' entropy, times its diffusion coefficient and an atom's volume, on a terrace with no steps or thermal expansion. Neither δD nor the activation energy is given where it forms for under 0.15 eV in this slab, since a face with so cheap a defect wouldn't stay as it was cut. Rates are from classical harmonic transition-state theory, with the forms in equilibrium with each other, and are poor for barriers under about 0.15 eV. All methods use r²SCAN's vibrations of all the free atoms, in which any mode under 0.8 THz counts as that, but for a saddle's unstable one. Diffusion is that of a walk on the listed hops. A hop with no prefactor of its own takes that of r²SCAN's limiting one, and a form with no vibrations of its own takes the entropy of r²SCAN's lowest. The walk's count of parallel paths can be threefold off. The temperatures stand for a working chip, an accelerated test and the hottest step in making its wiring, at zero pressure. The current's force isn't calculated here. Lengths are in Å, volumes in Å³, charges in e and moments in μB. Bader charges are rough, and are left out where the program found their basins unstable. In r²SCAN the Ru adatom on (110) rests at 0 K as Ru on Al's site and Al adatom, which is 0.67 eV lower, and its barrier counts from there.", "search": {"about": "The potential tried the extra atom's hops, alone and in exchange with a neighbour. The defect could have at most two further misplaced atoms or empty sites, within about 5 Å, and no deeper than 1.6 Å. That width left out its displaced neighbours. A second search, from another seed, went on from the first. It sought no saddle over 7 eV. r²SCAN screened the likely hops by single points, and refined the lowest routes by climbing-image elastic bands.", "on the potential": {"forms": 8, "elastic bands": 134}, "in r²SCAN": {"single points": 15, "relaxations": 5, "elastic bands": 5}}, "supercell": [[10.8791, -7.143, 0.0], [10.8791, 7.143, 0.0], [0.0, 0.0, 24.0]], "top layers of the clean face, in r²SCAN": {"Al": {"mean Bader charge": 1.5}, "Ru": {"mean Bader charge": -2.45}}, "forms, with energies over each method's lowest": [{"form": 1, "energy, eV": {"r²SCAN": 0.0, "PBEsol": 0.0, "RPBE": 0.0}, "in r²SCAN": {"parts": [{"part": "Ru on Al's site", "site's depth under the top": 0.2, "neighbours": {"Al": "1 at 2.53, 2 at 2.77, 1 at 3.07, 1 at 3.09", "Ru": "4 at 2.61, 2 at 2.71"}, "Bader charge": -0.53, "moment": 0.87}, {"part": "Al adatom", "height over the top": 1.66, "straight beneath": "Al, 3.9 down", "neighbours": {"Ru": "2 at 2.41, 1 at 2.53"}, "Bader charge": 1.18}], "the parts' distances from each other, from an antisite's lattice site": [2.57], "structure": {"elements, in order": "Al30Ru20Al45Ru31", "positions": [[0.0, 0.0, 6.5], [13.0549, -2.7698, 6.5], [4.3516, 2.7698, 6.5], [2.1758, 0.0, 8.6758], [15.2308, -2.7698, 8.6758], [13.0549, -4.3732, 8.6758], [4.3516, 0.0, 6.5], [17.4066, -2.7698, 6.5], [8.7033, 2.7698, 6.5], [6.5275, 0.0, 8.6758], [8.7033, 4.3732, 8.6758], [6.5275, 2.7698, 8.6758], [8.7033, 0.0, 6.5], [10.8791, 4.3732, 6.5], [13.0549, 2.7698, 6.5], [10.8791, 0.0, 8.6758], [13.0549, 4.3732, 8.6758], [10.8791, 2.7698, 8.6758], [13.0549, 0.0, 6.5], [4.3516, -2.7698, 6.5], [17.4066, 2.7698, 6.5], [15.2308, 0.0, 8.6758], [6.5275, -2.7698, 8.6758], [15.2308, 2.7698, 8.6758], [17.4066, 0.0, 6.5], [8.7033, -2.7698, 6.5], [10.8791, -4.3732, 6.5], [19.5824, 0.0, 8.6758], [10.8791, -2.7698, 8.6758], [8.7033, -4.3732, 8.6758], [13.0549, -5.6313, 6.5], [15.2308, -1.5117, 6.5], [4.3516, 1.5117, 8.6758], [13.0549, -1.5117, 8.6758], [6.5275, 1.5117, 6.5], [8.7033, 5.6313, 6.5], [8.7033, 1.5117, 8.6758], [17.4066, -1.5117, 8.6758], [10.8791, 1.5117, 6.5], [13.0549, 5.6313, 6.5], [13.0549, 1.5117, 8.6758], [10.8791, 5.6313, 8.6758], [15.2308, 1.5117, 6.5], [6.5275, -1.5117, 6.5], [17.4066, 1.5117, 8.6758], [4.3516, -1.5117, 8.6758], [8.7033, -5.6313, 6.5], [10.8791, -1.5117, 6.5], [10.8791, -5.6313, 8.6758], [8.7033, -1.5117, 8.6758], [-0.0015, 0.0001, 10.8542], [13.0572, -2.7635, 10.8247], [4.3512, 2.7689, 10.8505], [2.1927, 0.0001, 13.0228], [15.234, -2.7834, 13.0436], [13.0586, -4.3395, 12.9822], [13.0664, -2.8473, 15.2494], [4.3949, 2.8255, 15.312], [4.3577, 0.0, 10.8636], [17.4062, -2.7766, 10.8407], [8.7064, 2.7716, 10.8353], [6.5393, 0.0, 13.0033], [8.6792, 4.3537, 13.0183], [6.5225, 2.7739, 13.0321], [4.3409, 0.0002, 15.1445], [17.4157, -2.8129, 15.2649], [8.7165, 2.8373, 15.2581], [8.7076, 0.0, 10.8568], [10.8845, 4.3566, 10.8381], [13.0572, 2.7636, 10.8247], [10.8818, 0.0001, 13.0183], [13.0587, 4.3396, 12.9822], [10.8761, 2.7935, 13.0549], [8.7298, 0.0002, 15.0836], [10.8875, 4.3757, 15.3462], [13.0665, 2.8478, 15.2495], [13.0545, 0.0001, 10.856], [4.3512, -2.7689, 10.8505], [17.4062, 2.7766, 10.8408], [15.2205, 0.0, 13.0072], [6.5226, -2.7738, 13.0323], [15.234, 2.7836, 13.0437], [13.0519, 0.0002, 15.0846], [4.3951, -2.8253, 15.3118], [17.4159, 2.8131, 15.2651], [17.4042, 0.0, 10.8502], [8.7064, -2.7716, 10.8353], [10.8845, -4.3565, 10.8381], [19.5499, 0.0001, 12.9979], [10.8761, -2.7934, 13.055], [8.6792, -4.3536, 13.0185], [17.411, 0.0001, 15.0819], [8.7165, -2.8368, 15.2582], [10.8875, -4.3756, 15.3464], [1.8087, 0.0, 16.9202], [13.0472, -5.6328, 10.8457], [15.2289, -1.5193, 10.8456], [4.3537, 1.538, 13.0306], [13.0531, -1.5493, 13.004], [13.0878, -5.5885, 15.1292], [15.2292, -1.4793, 15.1517], [6.5306, 1.5177, 10.8439], [8.7134, 5.6239, 10.8492], [8.7109, 1.5481, 13.0059], [17.3928, -1.5384, 13.003], [6.5475, 1.4727, 15.143], [8.7136, 5.6869, 15.1209], [10.8808, 1.5201, 10.8484], [13.0472, 5.6329, 10.8456], [13.0531, 1.5495, 13.0041], [10.8707, 5.6112, 13.0459], [10.8886, 1.4912, 15.1645], [13.0879, 5.5887, 15.1291], [15.229, 1.5194, 10.8457], [6.5306, -1.5177, 10.8439], [17.3929, 1.5383, 13.0033], [4.3538, -1.5378, 13.0305], [15.2292, 1.4795, 15.1518], [6.5475, -1.4725, 15.1432], [8.7134, -5.6238, 10.8493], [10.8808, -1.52, 10.8484], [10.8707, -5.611, 13.0461], [8.7109, -1.548, 13.0059], [8.7138, -5.6868, 15.1211], [10.8886, -1.4907, 15.1644], [-0.0087, 0.0001, 15.1637]]}}}, {"form": 2, "energy, eV": {"r²SCAN": 0.67, "PBEsol": 0.84, "RPBE": 0.42}, "in r²SCAN": {"parts": [{"part": "Ru adatom", "height over the top": 1.49, "straight beneath": "Al, 3.7 down", "neighbours": {"Ru": "1 at 2.27", "Al": "1 at 2.38, 2 at 2.54"}, "moment": 0.8}]}}, {"form": 3, "energy, eV": {"r²SCAN": 0.72, "PBEsol": 0.94, "RPBE": 0.55}, "in r²SCAN": {"parts": [{"part": "Ru adatom", "height over the top": 1.61, "straight beneath": "no atom", "neighbours": {"Ru": "2 at 2.34", "Al": "1 at 2.43"}, "moment": 1.3}]}}, {"form": 4, "energy, eV": {"r²SCAN": 0.87, "PBEsol": 1.23, "RPBE": 0.76}, "in r²SCAN": {"parts": [{"part": "Ru adatom", "height over the top": 1.54, "straight beneath": "Ru, 3.7 down", "neighbours": {"Al": "2 at 2.35", "Ru": "2 at 2.55"}, "moment": 1.34}]}}], "hops, with energies likewise": [{"hop": 1, "from form": 3, "to form": 3, "moves": ["Ru goes 1.32 Å"], "saddle, eV": {"r²SCAN": 0.78, "PBEsol": 1.01, "RPBE": 0.64}}, {"hop": 2, "from form": 4, "to form": 3, "moves": ["Ru goes 2.03 Å"], "saddle, eV": {"r²SCAN": 1.0, "PBEsol": 1.44, "RPBE": 0.92}, "r²SCAN Vineyard prefactor from form 1, THz": 2.7}, {"hop": 3, "from form": 2, "to form": 2, "moves": ["Ru goes 2.79 Å"], "saddle, eV": {"r²SCAN": 1.22, "PBEsol": 1.63, "RPBE": 1.1}, "r²SCAN Vineyard prefactor from form 1, THz": 1.7}, {"hop": 4, "from form": 2, "to form": 4, "moves": ["Ru goes 2.56 Å"], "saddle, eV": {"r²SCAN": 1.33, "PBEsol": 1.68, "RPBE": 1.16}, "r²SCAN Vineyard prefactor from form 1, THz": 6.6}], "directions": {"along [-110]": {"the hops in one period of r²SCAN's route, each in some orientation and sense": [2, 1, 2], "limiting hop": {"r²SCAN": 2, "PBEsol": 2, "RPBE": 2}, "migration barrier, eV": {"r²SCAN": 1.0, "PBEsol": 1.44, "RPBE": 0.92, "spread": "0.51 eV, or 46% of their mean size"}, "form 1 isn't on this route, whose barrier from its own lowest form is, in eV": {"r²SCAN": 0.28, "PBEsol": 0.5, "RPBE": 0.37}, "each method's limiting saddle over the plain Ru adatom on (110), eV": {"r²SCAN": 0.33, "PBEsol": 0.6, "RPBE": 0.5}, "activation energy, with its formation, eV": {"r²SCAN": 2.58, "PBEsol": 2.81, "RPBE": 2.38, "spread": "0.43 eV, or 17% of their mean size"}, "rates": {"r²SCAN unstable mode, i THz": 1.7, "r²SCAN Vineyard prefactor from form 1, in the fixed cell, THz": 2.7, "log10 of the passages over one such saddle each way, per second, over the number of defects in the lowest form": {"100 °C": {"r²SCAN": -1.1, "PBEsol": -7.0, "RPBE": -0.1, "spread": 6.9}, "300 °C": {"r²SCAN": 3.6, "PBEsol": -0.2, "RPBE": 4.3, "spread": 4.5}, "400 °C": {"r²SCAN": 4.9, "PBEsol": 1.7, "RPBE": 5.5, "spread": 3.8}}}, "log10 of the defect's own diffusion coefficient at 300 °C, in cm²/s": {"r²SCAN": -11.4, "PBEsol": -15.2, "RPBE": -10.7}, "log10 of δD, in cm³/s": {"100 °C": {"r²SCAN": -45.5, "PBEsol": -48.7, "RPBE": -42.8, "spread": 5.9}, "300 °C": {"r²SCAN": -33.3, "PBEsol": -35.4, "RPBE": -31.6, "spread": 3.8}, "400 °C": {"r²SCAN": -29.9, "PBEsol": -31.8, "RPBE": -28.5, "spread": 3.3}}, "limiting saddle, in r²SCAN": {"moving atoms": [{"element": "Ru", "off the straight line": 0.13, "neighbours": {"Ru": "1 at 2.31", "Al": "1 at 2.32, 1 at 2.60"}, "Bader charge": -0.84, "moment": 1.67}], "structure": {"elements, in order": "Al30Ru20Al45Ru31", "positions": [[0.0, 0.0, 6.5], [13.0549, -2.7698, 6.5], [4.3516, 2.7698, 6.5], [2.1758, 0.0, 8.6758], [15.2308, -2.7698, 8.6758], [13.0549, -4.3732, 8.6758], [4.3516, 0.0, 6.5], [17.4066, -2.7698, 6.5], [8.7033, 2.7698, 6.5], [6.5275, 0.0, 8.6758], [8.7033, 4.3732, 8.6758], [6.5275, 2.7698, 8.6758], [8.7033, 0.0, 6.5], [10.8791, 4.3732, 6.5], [13.0549, 2.7698, 6.5], [10.8791, 0.0, 8.6758], [13.0549, 4.3732, 8.6758], [10.8791, 2.7698, 8.6758], [13.0549, 0.0, 6.5], [4.3516, -2.7698, 6.5], [17.4066, 2.7698, 6.5], [15.2308, 0.0, 8.6758], [6.5275, -2.7698, 8.6758], [15.2308, 2.7698, 8.6758], [17.4066, 0.0, 6.5], [8.7033, -2.7698, 6.5], [10.8791, -4.3732, 6.5], [19.5824, 0.0, 8.6758], [10.8791, -2.7698, 8.6758], [8.7033, -4.3732, 8.6758], [13.0549, -5.6313, 6.5], [15.2308, -1.5117, 6.5], [4.3516, 1.5117, 8.6758], [13.0549, -1.5117, 8.6758], [6.5275, 1.5117, 6.5], [8.7033, 5.6313, 6.5], [8.7033, 1.5117, 8.6758], [17.4066, -1.5117, 8.6758], [10.8791, 1.5117, 6.5], [13.0549, 5.6313, 6.5], [13.0549, 1.5117, 8.6758], [10.8791, 5.6313, 8.6758], [15.2308, 1.5117, 6.5], [6.5275, -1.5117, 6.5], [17.4066, 1.5117, 8.6758], [4.3516, -1.5117, 8.6758], [8.7033, -5.6313, 6.5], [10.8791, -1.5117, 6.5], [10.8791, -5.6313, 8.6758], [8.7033, -1.5117, 8.6758], [0.0002, 0.0, 10.8522], [13.0526, -2.7646, 10.832], [4.3489, 2.7825, 10.8443], [2.1668, 0.0002, 12.9871], [15.2262, -2.7953, 13.06], [13.0375, -4.3448, 13.0049], [-0.0154, 0.0363, 15.0945], [13.0466, -2.8014, 15.2411], [4.3926, 2.8139, 15.3816], [4.3529, 0.0015, 10.8543], [17.4065, -2.778, 10.8463], [8.7032, 2.7747, 10.8437], [6.5571, 0.0024, 13.0169], [8.7077, 4.3688, 13.0284], [6.5295, 2.7817, 13.0528], [4.5405, -0.0805, 14.9639], [17.4276, -2.8031, 15.2725], [8.7299, 2.8476, 15.2601], [8.7041, 0.0056, 10.8576], [10.8812, 4.3696, 10.8461], [13.0546, 2.7781, 10.8481], [10.8801, 0.0071, 13.0182], [13.0592, 4.3722, 13.0646], [10.8834, 2.789, 13.0447], [8.7136, 0.0057, 15.0905], [10.9333, 4.3674, 15.2791], [13.0623, 2.8029, 15.2931], [13.0551, 0.0051, 10.856], [4.3551, -2.7832, 10.8267], [17.4083, 2.7677, 10.8348], [15.2277, -0.0062, 13.0186], [6.5399, -2.793, 13.0155], [15.2318, 2.7754, 13.0272], [13.0547, 0.0024, 15.0967], [4.3489, -2.8397, 15.2666], [17.4069, 2.8225, 15.2571], [17.4042, -0.0047, 10.8569], [8.7027, -2.77, 10.8356], [10.8759, -4.3672, 10.8373], [19.5777, -0.0005, 13.0033], [10.8708, -2.7771, 13.0353], [8.7021, -4.3702, 13.0091], [17.395, -0.002, 15.0946], [8.7353, -2.856, 15.2462], [10.8901, -4.3356, 15.2733], [13.0578, -5.6276, 10.8421], [15.231, -1.5216, 10.8517], [4.3347, 1.5532, 13.0263], [13.0512, -1.5379, 13.0039], [13.0418, -5.6591, 15.1822], [15.2237, -1.5041, 15.1714], [6.5196, 1.5225, 10.8564], [8.7059, 5.6237, 10.8478], [8.7073, 1.5493, 13.0201], [17.4034, -1.5437, 13.014], [6.5456, 1.5064, 15.1893], [8.7236, 5.6633, 15.1466], [10.8796, 1.522, 10.8504], [13.0603, 5.6208, 10.8474], [13.0542, 1.5458, 13.0166], [10.8925, 5.6106, 13.0217], [10.8857, 1.4994, 15.1647], [13.1049, 5.7662, 15.1838], [15.2285, 1.5143, 10.843], [6.5267, -1.5146, 10.844], [17.4052, 1.5345, 12.9998], [4.3607, -1.5597, 12.9945], [15.231, 1.4844, 15.1533], [6.5847, -1.5432, 15.1483], [8.6999, -5.6335, 10.8344], [10.879, -1.5124, 10.8443], [10.8731, -5.5973, 12.9996], [8.7082, -1.5383, 13.0018], [8.6932, -5.6533, 15.1364], [10.8836, -1.4854, 15.155], [3.6017, 0.8458, 16.8778]]}}}, "across [-110]": {"the hops in one period of r²SCAN's route, each in some orientation and sense": [4, 2, 2, 4, 3], "limiting hop": {"r²SCAN": 4, "PBEsol": 4, "RPBE": 4}, "migration barrier, eV": {"r²SCAN": 1.33, "PBEsol": 1.68, "RPBE": 1.16, "spread": "0.51 eV, or 37% of their mean size"}, "form 1 isn't on this route, whose barrier from its own lowest form is, in eV": {"r²SCAN": 0.66, "PBEsol": 0.84, "RPBE": 0.74}, "activation energy, with its formation, eV": {"r²SCAN": 2.91, "PBEsol": 3.05, "RPBE": 2.62, "spread": "0.43 eV, or 15% of their mean size"}, "rates": {"r²SCAN unstable mode, i THz": 2.1, "r²SCAN Vineyard prefactor from form 1, in the fixed cell, THz": 6.6, "log10 of the passages over one such saddle each way, per second, over the number of defects in the lowest form": {"100 °C": {"r²SCAN": -5.1, "PBEsol": -9.8, "RPBE": -2.9, "spread": 6.9}, "300 °C": {"r²SCAN": 1.2, "PBEsol": -1.9, "RPBE": 2.6, "spread": 4.5}, "400 °C": {"r²SCAN": 2.9, "PBEsol": 0.3, "RPBE": 4.1, "spread": 3.8}}}, "log10 of the defect's own diffusion coefficient at 300 °C, in cm²/s": {"r²SCAN": -13.5, "PBEsol": -16.8, "RPBE": -12.2}, "log10 of δD, in cm³/s": {"100 °C": {"r²SCAN": -49.1, "PBEsol": -51.3, "RPBE": -45.3, "spread": 6.0}, "300 °C": {"r²SCAN": -35.4, "PBEsol": -37.0, "RPBE": -33.1, "spread": 3.9}, "400 °C": {"r²SCAN": -31.6, "PBEsol": -33.0, "RPBE": -29.7, "spread": 3.3}}, "limiting saddle, in r²SCAN": {"moving atoms": [{"element": "Ru", "off the straight line": 0.18, "neighbours": {"Ru": "1 at 2.26", "Al": "1 at 2.32, 1 at 2.83, 1 at 2.92"}, "moment": 1.54}], "structure": {"elements, in order": "Al30Ru20Al45Ru31", "positions": [[0.0, 0.0, 6.5], [13.0549, -2.7698, 6.5], [4.3516, 2.7698, 6.5], [2.1758, 0.0, 8.6758], [15.2308, -2.7698, 8.6758], [13.0549, -4.3732, 8.6758], [4.3516, 0.0, 6.5], [17.4066, -2.7698, 6.5], [8.7033, 2.7698, 6.5], [6.5275, 0.0, 8.6758], [8.7033, 4.3732, 8.6758], [6.5275, 2.7698, 8.6758], [8.7033, 0.0, 6.5], [10.8791, 4.3732, 6.5], [13.0549, 2.7698, 6.5], [10.8791, 0.0, 8.6758], [13.0549, 4.3732, 8.6758], [10.8791, 2.7698, 8.6758], [13.0549, 0.0, 6.5], [4.3516, -2.7698, 6.5], [17.4066, 2.7698, 6.5], [15.2308, 0.0, 8.6758], [6.5275, -2.7698, 8.6758], [15.2308, 2.7698, 8.6758], [17.4066, 0.0, 6.5], [8.7033, -2.7698, 6.5], [10.8791, -4.3732, 6.5], [19.5824, 0.0, 8.6758], [10.8791, -2.7698, 8.6758], [8.7033, -4.3732, 8.6758], [13.0549, -5.6313, 6.5], [15.2308, -1.5117, 6.5], [4.3516, 1.5117, 8.6758], [13.0549, -1.5117, 8.6758], [6.5275, 1.5117, 6.5], [8.7033, 5.6313, 6.5], [8.7033, 1.5117, 8.6758], [17.4066, -1.5117, 8.6758], [10.8791, 1.5117, 6.5], [13.0549, 5.6313, 6.5], [13.0549, 1.5117, 8.6758], [10.8791, 5.6313, 8.6758], [15.2308, 1.5117, 6.5], [6.5275, -1.5117, 6.5], [17.4066, 1.5117, 8.6758], [4.3516, -1.5117, 8.6758], [8.7033, -5.6313, 6.5], [10.8791, -1.5117, 6.5], [10.8791, -5.6313, 8.6758], [8.7033, -1.5117, 8.6758], [-0.0014, -0.0005, 10.8458], [13.0559, -2.7708, 10.8439], [4.3518, 2.768, 10.8405], [2.1603, -0.0276, 12.9437], [15.2314, -2.753, 12.983], [13.0381, -4.3465, 13.044], [-0.0154, 0.0282, 15.1], [13.1118, -2.8541, 15.4258], [4.5572, 2.941, 15.1244], [4.3529, -0.0055, 10.8512], [17.4079, -2.7768, 10.8406], [8.7036, 2.77, 10.846], [6.5327, 0.0033, 13.0323], [8.7107, 4.3678, 13.0308], [6.5356, 2.7826, 13.0436], [4.4091, 0.0542, 15.214], [17.537, -2.7458, 15.2659], [8.7621, 2.8214, 15.2715], [8.7059, 0.0042, 10.8613], [10.8797, 4.3634, 10.8434], [13.0573, 2.7701, 10.8446], [10.8873, -0.0098, 13.0245], [13.0613, 4.3644, 13.0379], [10.8838, 2.7777, 13.043], [8.7334, -0.0207, 15.0962], [10.9163, 4.3553, 15.28], [13.0582, 2.8149, 15.275], [13.054, -0.0042, 10.8715], [4.3551, -2.7688, 10.8525], [17.4045, 2.7774, 10.8386], [15.2302, 0.001, 13.0122], [6.5217, -2.7712, 13.0301], [15.2317, 2.7812, 13.0346], [13.0717, -0.0204, 15.1155], [4.3353, -2.8025, 15.2722], [17.3944, 2.8311, 15.2592], [17.4089, 0.0037, 10.852], [8.7011, -2.7696, 10.8376], [10.8769, -4.3652, 10.8365], [19.5784, 0.0074, 12.992], [10.8648, -2.7869, 13.0342], [8.6932, -4.3588, 13.0139], [17.411, 0.0142, 15.0876], [8.7075, -2.8426, 15.2539], [10.8886, -4.3415, 15.2547], [13.0577, -5.6201, 10.8441], [15.2309, -1.5086, 10.8377], [4.3317, 1.5283, 13.0277], [13.0513, -1.57, 13.0423], [15.278, -1.5137, 15.1409], [6.5204, 1.5189, 10.8565], [8.7059, 5.6238, 10.8414], [8.7086, 1.5396, 13.0204], [17.4169, -1.5277, 12.9953], [6.5859, 1.496, 15.1766], [8.755, 5.7007, 15.1327], [10.8812, 1.5158, 10.8489], [13.0566, 5.6202, 10.8356], [13.0592, 1.5356, 13.0173], [10.8838, 5.6037, 13.0031], [10.8989, 1.4652, 15.1566], [13.0683, 5.7103, 15.1286], [15.2302, 1.5166, 10.846], [6.5294, -1.5089, 10.8473], [17.4008, 1.5432, 13.0027], [4.355, -1.525, 13.0229], [15.2307, 1.4835, 15.1501], [6.5304, -1.4925, 15.1606], [8.6981, -5.6258, 10.8348], [10.88, -1.5187, 10.8504], [10.8679, -5.6057, 12.9913], [8.7028, -1.5388, 13.0108], [8.693, -5.6412, 15.1339], [10.9119, -1.536, 15.1766], [13.0302, -5.7425, 15.1547], [14.2742, -5.0802, 16.9244]]}}}}, "for reference, copper's adatom on (111), calculated alike": {"migration barrier, eV": {"r²SCAN": 0.05, "PBEsol": 0.05, "RPBE": 0.05}, "activation energy, with its formation, eV": {"r²SCAN": 0.94, "PBEsol": 0.99, "RPBE": 0.75}}, "doubts": ["Some of these results are doubtful; see the notes after them."], "notes_on_the_results": {"doubts": ["The search found other magnetic states, lower by up to 0.18 eV in r²SCAN and 0.03 eV in RPBE. Their energies are used, but their structures weren't relaxed again. r²SCAN tends to overstate metals' magnetism.", "In r²SCAN the Al adatom on (110) forms for under 0.15 eV, so in equilibrium this face wouldn't stay as it was cut.", "Among the single defects, which set the chemical potentials: The search found other magnetic states, lower by up to 0.53 eV in r²SCAN, 0.19 eV in PBEsol and 0.26 eV in RPBE. Their energies are used, but their structures weren't relaxed again. r²SCAN tends to overstate metals' magnetism."]}, "run_times": ["r²SCAN relaxation of the crystal, and its stresses in each functional, in the DFT code (5 atoms): 140 s on 16 vCPUs (AMD EPYC).", "r²SCAN relaxation of the clean face in the DFT code (25 atoms): 18 s on 16 vCPUs (AMD EPYC).", "r²SCAN relaxation, 5 runs (125 to 126 atoms): 76 to 131 s each on 16 vCPUs (AMD EPYC, Intel Xeon).", "r²SCAN single point, with a search for lower electronic states, in the DFT code, 2 runs (125 to 126 atoms): 890 to 1,166 s each on 16 vCPUs (AMD EPYC, Intel Xeon).", "PBEsol single point, with a search for lower electronic states, in the DFT code, 8 runs (125 to 126 atoms): 201 to 927 s each on 16 vCPUs (AMD EPYC, Intel Xeon).", "RPBE single point, with a search for lower electronic states, in the DFT code, 8 runs (125 to 126 atoms): 342 to 1,185 s each on 16 vCPUs (AMD EPYC, Intel Xeon).", "r²SCAN vibrations in the DFT code (125 atoms): 3,813 s on 16 vCPUs (Intel Xeon).", "search for forms and paths on a learned potential, 2 runs (126 atoms): 1,229 to 1,310 s each on 16 vCPUs (AMD EPYC).", "r²SCAN single points on proposed structures in the DFT code, 3 runs (126 atoms): 183 to 472 s each on 16 vCPUs (AMD EPYC, Intel Xeon).", "r²SCAN climbing-image elastic band in the DFT code, 5 runs (126 atoms): 531 to 959 s each on 16 vCPUs (AMD EPYC, Intel Xeon).", "r²SCAN relaxation (126 atoms): 10 s on one H100.", "r²SCAN single point, with a search for lower electronic states, in the DFT code, in which at least one calculation stopped for want of memory, 7 runs (126 atoms): 685 to 2,272 s each on 16 vCPUs (AMD EPYC, Intel Xeon).", "r²SCAN single point, with a search for lower electronic states, in the DFT code, 7 runs (126 atoms): 39 to 55 s each on one H100.", "RPBE single point, with a search for lower electronic states, in the DFT code (126 atoms): 23 s on one H100.", "PBEsol single point, with a search for lower electronic states, in the DFT code (126 atoms): 19 s on one H100.", "r²SCAN vibrations, for some of the atoms, in the DFT code, 13 runs (126 atoms): 125 to 138 s each on one H100.", "r²SCAN single points on proposed structures in the DFT code (126 atoms): 11 s on one H100."]}